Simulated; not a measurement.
{"formula": "LaSe2I2", "space_group": "P-1", "property": "one free layer's structure and bands, and the energy to peel it off the crystal", "method": {"name": "r²SCAN+rVV10, with HSE06 for the gap that is marked so", "program": "dft", "known_error": "In our tests its exfoliation energies lay within the wide scatter of measurements for three crystals and 35% under the one measurement for a fourth, the gaps of 11 monolayers were on average a fifth narrower than tunnelling spectra give on a substrate (which itself narrows them), and the ionisation energies of three dichalcogenides were within 0.15 eV of the usual values on a substrate, so that with the narrow gaps their affinities came out 0.4 to 0.6 eV too large, while wide-gap BN's ionisation energy was 1.5 eV too small. Those tests were all without HSE06."}, "notes": ["Here k is in the reciprocal vectors of the layer's cell.", "The layer's other figures leave out spin–orbit coupling.", "The shortest contact between the crystal's layers is Se–I.", "The layer was relaxed with about 14 Å of vacuum between its images, keeping its symmetry, and wasn't tested for distortions or unstable vibrations. Its cell is converged to about 0.3% by its stress, with any steps made between relaxations in fixed cells.", "The space group and the ground state are the bulk crystal's, as are the sizes of the errors in the later notes, though their warnings about the method hold for the layer too.", "The remaining notes are on the crystal's structure and ground state.", "The gap in r²SCAN+rVV10 is typically 20 to 30% too narrow, by our tests."], "caution": "Some of these results are doubtful; see the notes after them.", "structure": {"free_layer": {"layer_group_in_its_standard_setting": "c2/m11", "cell": {"a": 8.251, "b": 8.404, "gamma": 119.4}, "columns": ["element", "x", "y", "height_Å"], "atoms": [["La", 0.169, 0.338, 0.0], ["La", 0.831, 0.662, 0.0], ["Se", 0.9851, 0.0, -1.889], ["Se", 0.7765, 0.0, -0.425], ["Se", 0.2235, 0.0, 0.425], ["Se", 0.0149, 0.0, 1.889], ["I", 0.0685, 0.5617, -2.064], ["I", 0.5069, 0.4383, -2.064], ["I", 0.4931, 0.5617, 2.064], ["I", 0.9315, 0.4383, 2.064]], "relaxed_in": "r²SCAN+rVV10"}, "bulk_crystal": {"cell": {"a": 8.043, "b": 8.19, "c": 8.437, "alpha": 119.53, "beta": 116.23, "gamma": 89.81}, "sites": [["La", "2i", -0.0006, 0.1633, 0.3323], ["Se", "2i", 0.0481, 0.7835, 0.0228], ["Se", "2i", 0.2746, 0.0488, 0.1529], ["I", "2i", 0.297, 0.1564, 0.7296], ["I", "2i", 0.2984, 0.5896, 0.6084]], "relaxed_in": "r²SCAN+rVV10", "starting_structure": "a calculated one from the Alexandria database"}}, "values": {"exfoliation_energy_meV_per_Å2": 11.2, "exfoliation_energy_meV_per_atom": 67, "layer_band_gap_eV": 1.58, "layer_gap_is_direct": null, "layer_least_direct_gap_eV": 1.59, "layer_least_direct_gap_at": "k = (0, 0.5)", "layer_band_gap_hse06_eV": 2.17, "layer_band_gap_with_spin_orbit_eV": 1.55, "layer_ionisation_energy_eV": 6.48, "layer_electron_affinity_eV": 4.89, "layer_magnetic_order": "none", "layer_thickness_between_outermost_nuclei_Å": 4.13, "layer_strain_when_freed_percent": {"least": -0.4, "greatest": 0.9}, "layer_spacing_in_the_crystal_Å": 6.94, "shortest_contact_between_layers_Å": 3.56}, "ground_state": {"method": "r²SCAN+rVV10", "program": "dft", "energy_above_hull_meV_per_atom": 77, "magnetic_order": "none"}, "notes_on_the_results": {"notes": ["The layer's gap comes out indirect, with its valence top at k = (0, 0.5) and its conduction bottom at Γ, but by under 0.1 eV, too little for the method to settle.", "In HSE06, by the DFT code, at the same positions and without spin–orbit coupling, the layer's gap is 2.17 eV, direct or nearly so. The crystal's gap in HSE06 is 2.02 eV.", "In the DFT code's r²SCAN+rVV10, the layer's gap is 1.55 eV with spin–orbit coupling and 1.58 eV without."]}, "run_times": {"this_property": ["r²SCAN+rVV10 single point, 13 runs (10 atoms): from 12 s (9 k-points, cell with vacuum) to 40 s (36 k-points) on 4 vCPUs (Intel Xeon), summing to 5.5 min.", "r²SCAN+rVV10 relaxation in a fixed cell, 7 runs (10 atoms, 9 k-points, cell with vacuum): from 11 s to 23 s (both of those: 6 steps) on 16 vCPUs (Intel Xeon), summing to 99 s.", "r²SCAN+rVV10 single point with band energies, 4 runs (10 atoms, 9 k-points, cell with vacuum): from 10 s (bands at 29 k-points) to 18 s (bands at 40 k-points) on 16 vCPUs, summing to 55 s.", "HSE06 single point with band energies, 2 runs (10 atoms): 33 s (9 k-points, bands at 2 k-points, cell with vacuum) and 36 s (48 k-points, bands at 3 k-points) on 32 vCPUs (Intel Xeon).", "r²SCAN+rVV10+SOC single point with band energies (10 atoms, 9 k-points, bands at 11 k-points, cell with vacuum): 26 s on 16 vCPUs (Intel Xeon).", "Together these used 1.8 vCPU-hours."]}}